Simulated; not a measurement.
{"material": "amorphous B₄₀Si₂₄Al₂₃Ti₁₃ oxide", "family": "silicate glasses and oxynitrides", "design": {"base": "B", "second": "Al", "second_percent": 23, "third": "Si", "third_percent": 24, "fourth": "Ti", "fourth_percent": 13, "nitrogen": 0}, "nominal_atomic_percent": {"Al": 8.57, "B": 14.9, "O": 62.76, "Si": 8.94, "Ti": 4.84}, "method": "One cell of this glass, which learned potentials quenched from the melt and DFT then relaxed. One cell's values scatter about the glass's. Springs kept the hot anions from pairing. So fast a quench leaves more disorder than a real glass has, and the composition may really crystallise or unmix. VASP then calculated the cells in r²SCAN+rVV10 at one k-point, without spin. A cell counts as relaxed if no force is over 0.15 eV/Å. A learned potential proposes how the ions follow a strain or a field, and directions in which it slides are pinned. That can leave one cell's modulus a fifth too high. The moduli are Voigt's averages, an upper bound. Neighbours are counted within 1.32 times the cation's usual distance to its three nearest anions, and their means are over the cations. The mean bond length averages each kind of bond's median. The formation energy is from the elements' crystals and molecules, whose runs had their own cutoff and k-meshes, with no correction. The electrons' responses are plain r²SCAN's. The spectrum is of independent electrons on a finer mesh, with the empty bands raised by HSE06's shift. Tauc's line is fitted where α is 30,000 to 100,000 per cm, and no gap is given where it ends well below the cells' lowest transitions. The index is at 633 nm, from ε∞ in a finite field, with that spectrum's dispersion.", "check_against_measurements": {"summary": "Against measurements on dense films and bulk glasses of oxides and oxynitrides, this method's mean error, and its root-mean-square error in a change, were: density 1% low and 5% (45 cases); Young's modulus 18% low and 21% (29 cases); index 1% high and 3% (34 cases); dielectric constant κ 3% low and 37% (76 cases); Tauc gap 13% low and 23% (31 cases, and 1 with no value). Over amorphous materials of all sorts, they were 1% high and 2% for 50 bond lengths, and 1% high and 13% for 53 coordination numbers. No formation energy or thermal conductivity was compared.", "properties": {"density": {"bar": "met", "least_change_taken_as_resolved": "12%"}, "Young's modulus": {"bar": "missed, with an error in a change of 21% (23% among films), against a bar of 11% and 64% for predicting no change", "least_change_taken_as_resolved": "26%"}, "refractive index": {"bar": "missed, with an error in a change of 4.1% among films, against a bar of 3.5% and 19% for predicting no change", "least_change_taken_as_resolved": "7%"}, "dielectric constant κ": {"bar": "missed, with an error in a change of 37% (45% among films), against a bar of 15% and 90% for predicting no change", "least_change_taken_as_resolved": "57%"}, "Tauc gap": {"bar": "missed, with an error in a change of 23%, against a bar of 9% and 39% for predicting no change", "least_change_taken_as_resolved": "26%"}, "mean bond length": {"bar": "missed, with an error in a change of 2.7% among films, against a bar of 2% and 22% for predicting no change", "least_change_taken_as_resolved": "4%"}, "mean coordination number": {"bar": "missed, with an error in a change of 13% (15% among films), against a bar of 10% and 69% for predicting no change", "least_change_taken_as_resolved": "17%"}}}, "atoms_in_the_cell": {"Al": 9, "B": 15, "O": 64, "Si": 9, "Ti": 5}, "density_g_per_cm3": 2.315, "youngs_modulus_gpa": 48.82, "mean_coordination": 3.763, "mean_bond_length_angstrom": 1.618, "formation_energy_ev_per_atom": -2.869, "static_dielectric_constant": 5.28, "refractive_index": 1.585, "tauc_gap_ev": 4.844, "bulk_modulus_gpa": 37.837, "shear_modulus_gpa": 18.997, "electronic_dielectric_constant": 2.46, "hse06_gap_between_levels_at_gamma_ev": 4.533, "failures": [], "structure_from_the_learned_potential": {"cubic_cell_side_angstrom": 11.08, "positions_angstrom": {"Al": [[0.972, 7.112, 6.111], [2.522, 10.49, 2.221], [8.143, 10.928, 6.348], [9.42, 2.991, 3.966], [2.345, 1.941, 7.403], [0.346, 0.142, 0.166], [6.421, 2.79, 7.253], [6.908, 7.109, 9.359], [9.519, 7.811, 5.629]], "B": [[4.89, 5.724, 7.754], [5.025, 5.775, 3.657], [0.542, 4.749, 4.215], [4.97, 4.338, 5.49], [5.062, 5.521, 1.396], [4.256, 0.748, 5.765], [5.231, 8.889, 10.875], [0.057, 0.343, 6.49], [6.994, 10.171, 3.704], [9.989, 5.3, 2.275], [10.346, 0.449, 2.724], [5.48, 10.195, 1.836], [2.666, 8.632, 7.915], [7.985, 8.898, 7.596], [0.397, 2.911, 10.943]], "O": [[10.375, 7.041, 6.98], [10.098, 4.563, 7.793], [7.736, 2.627, 3.66], [8.552, 9.047, 6.34], [3.88, 8.685, 10.973], [8.619, 6.944, 4.487], [0.016, 8.394, 5.043], [2.698, 3.684, 1.685], [7.24, 10.078, 7.779], [3.143, 1.449, 5.976], [7.548, 7.164, 2.103], [0.959, 10.798, 5.702], [6.299, 4.947, 1.532], [10.282, 4.636, 3.492], [10.438, 1.844, 3.002], [5.952, 9.41, 0.822], [7.239, 1.424, 6.431], [4.513, 4.667, 4.241], [7.605, 10.988, 4.626], [10.328, 11.058, 1.472], [7.59, 6.282, 10.708], [6.474, 10.797, 2.623], [4.499, 6.178, 2.446], [10.566, 6.273, 9.754], [4.715, 5.162, 6.514], [0.927, 1.814, 0.51], [1.252, 3.637, 3.962], [8.832, 4.923, 1.683], [4.938, 0.862, 4.569], [2.912, 1.288, 8.892], [10.352, 10.621, 3.765], [9.288, 2.116, 8.164], [4.241, 2.421, 10.827], [5.275, 2.519, 8.466], [1.926, 8.854, 9.093], [9.839, 0.142, 6.551], [4.85, 11.068, 6.783], [1.732, 10.067, 0.482], [2.115, 8.199, 6.771], [3.734, 5.803, 8.506], [2.321, 3.652, 7.578], [7.656, 3.955, 7.372], [0.837, 5.793, 4.97], [8.148, 7.861, 8.379], [1.618, 7.379, 0.148], [2.06, 1.048, 2.686], [0.229, 3.999, 0.653], [6.076, 6.412, 4.236], [6.848, 8.858, 3.964], [0.14, 2.839, 9.615], [10.827, 6.227, 1.745], [1.722, 9.541, 3.419], [2.009, 4.765, 10.044], [0.607, 1.306, 7.431], [4.002, 8.879, 7.964], [6.032, 6.187, 8.202], [1.224, 5.976, 7.813], [5.664, 3.175, 5.672], [5.915, 8.549, 9.739], [9.657, 3.105, 5.676], [10.706, 0.247, 9.675], [4.412, 5.403, 0.213], [5.111, 0.129, 9.617], [4.196, 10.397, 2.079]], "Si": [[2.368, 4.969, 8.428], [7.29, 7.335, 3.685], [2.315, 8.736, 10.668], [9.138, 3.426, 7.166], [10.657, 1.561, 8.774], [10.68, 5.966, 8.174], [4.393, 1.588, 9.435], [0.539, 9.839, 4.433], [7.597, 5.848, 1.147]], "Ti": [[5.315, 10.073, 8.219], [1.351, 2.594, 2.408], [6.59, 1.659, 4.644], [3.367, 3.95, 0.098], [0.554, 5.906, 0.107]]}}, "structure_relaxed_by_dft": {"cubic_cell_side_angstrom": 11.128, "positions_angstrom": {"Al": [[0.966, 7.128, 6.121], [2.525, 10.504, 2.227], [8.194, 10.971, 6.361], [9.479, 3.0, 3.991], [2.357, 1.964, 7.412], [0.353, 0.153, 0.167], [6.474, 2.779, 7.305], [6.938, 7.187, 9.414], [9.562, 7.833, 5.657]], "B": [[4.937, 5.751, 7.822], [5.017, 5.788, 3.696], [0.542, 4.757, 4.223], [5.022, 4.342, 5.554], [5.06, 5.52, 1.426], [4.272, 0.775, 5.776], [5.242, 8.969, 10.879], [0.058, 0.349, 6.51], [7.007, 10.207, 3.747], [10.04, 5.339, 2.272], [10.399, 0.446, 2.743], [5.489, 10.218, 1.843], [2.672, 8.664, 7.928], [8.023, 8.94, 7.617], [0.409, 2.943, 10.976]], "O": [[10.426, 7.065, 7.0], [10.149, 4.595, 7.83], [7.793, 2.626, 3.696], [8.647, 9.106, 6.382], [3.895, 8.734, 10.983], [8.613, 6.957, 4.561], [0.004, 8.418, 5.058], [2.689, 3.641, 1.693], [7.241, 10.106, 7.757], [3.148, 1.471, 5.979], [7.57, 7.23, 2.162], [0.948, 10.822, 5.725], [6.33, 5.022, 1.552], [10.331, 4.64, 3.479], [10.485, 1.843, 3.032], [5.961, 9.491, 0.782], [7.289, 1.418, 6.469], [4.55, 4.67, 4.308], [7.63, 11.045, 4.651], [10.405, 11.107, 1.489], [7.604, 6.402, 10.792], [6.485, 10.792, 2.647], [4.461, 6.14, 2.48], [10.627, 6.317, 9.786], [4.809, 5.166, 6.585], [0.898, 1.839, 0.529], [1.25, 3.639, 3.976], [8.865, 5.009, 1.686], [4.987, 0.885, 4.593], [2.921, 1.284, 8.889], [10.399, 10.664, 3.788], [9.373, 2.151, 8.205], [4.217, 2.399, 10.847], [5.32, 2.484, 8.505], [1.946, 8.921, 9.115], [9.882, 0.187, 6.576], [4.838, 0.002, 6.803], [1.747, 10.12, 0.472], [2.097, 8.217, 6.798], [3.749, 5.838, 8.532], [2.362, 3.67, 7.632], [7.704, 3.954, 7.409], [0.818, 5.811, 4.976], [8.181, 7.915, 8.417], [1.637, 7.426, 0.125], [2.049, 1.016, 2.681], [0.236, 4.049, 0.612], [6.054, 6.466, 4.255], [6.874, 8.899, 4.054], [0.214, 2.849, 9.634], [10.903, 6.249, 1.742], [1.713, 9.57, 3.428], [2.012, 4.811, 10.08], [0.628, 1.317, 7.446], [4.017, 8.895, 7.96], [6.07, 6.211, 8.305], [1.226, 5.987, 7.828], [5.708, 3.165, 5.732], [5.93, 8.621, 9.745], [9.715, 3.14, 5.701], [10.776, 0.273, 9.715], [4.406, 5.338, 0.246], [5.093, 0.089, 9.626], [4.201, 10.393, 2.108]], "Si": [[2.382, 5.005, 8.465], [7.294, 7.374, 3.746], [2.327, 8.79, 10.692], [9.198, 3.453, 7.197], [10.745, 1.581, 8.799], [10.734, 5.999, 8.204], [4.4, 1.566, 9.455], [0.53, 9.863, 4.449], [7.622, 5.935, 1.175]], "Ti": [[5.317, 10.106, 8.208], [1.348, 2.571, 2.433], [6.635, 1.683, 4.687], [3.329, 3.92, 0.094], [0.565, 5.956, 0.093]]}}, "run_times": ["melt and quench on the learned potential PET-MAD-S 1.6 (with VASP's single points, to correct its pressure), 6 runs (102 atoms): 3,204 to 7,230 s each on 4 vCPUs (AMD EPYC, Intel Xeon).", "r²SCAN+rVV10 relaxation in VASP, 6 runs (102 atoms): 280 to 1,115 s each on 16 vCPUs (AMD EPYC, Intel Xeon).", "r²SCAN response to a field in VASP, 4 runs (102 atoms): 930 to 2,003 s each on 16 vCPUs (AMD EPYC, Intel Xeon).", "r²SCAN response to a field in VASP (again, by damped steps, as the Born charges had missed their sum rule), 3 runs (102 atoms): 2,031 to 2,158 s each on 16 vCPUs (AMD EPYC).", "r²SCAN+rVV10 force constants in VASP, 4 runs (102 atoms): 537 to 1,519 s each on 16 vCPUs (AMD EPYC, Intel Xeon).", "r²SCAN+rVV10 elastic constants in VASP, 6 runs (102 atoms): 809 to 1,498 s each on 16 vCPUs (AMD EPYC, Intel Xeon).", "HSE06 levels in VASP, 4 runs (102 atoms): 184 to 248 s each on 16 vCPUs (AMD EPYC, Intel Xeon).", "r²SCAN optical spectrum in VASP, 4 runs (102 atoms): 526 to 724 s each on 16 vCPUs (AMD EPYC, Intel Xeon)."]}